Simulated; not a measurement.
{"formula": "CsP2IO8", "space_group": "C2/m", "property": "effective masses", "method": {"name": "r²SCAN without spin–orbit coupling or phonons, as the bare bands' conductivity masses, averaged over each edge's carriers at 300 K", "program": "The DFT code and BoltzTraP2 26.3.1", "known_error": "In our tests against HSE06 with spin–orbit coupling, r²SCAN's mean masses were 8% off for the electrons of 12 semiconductors and 13% off for the holes of nine, which were mostly too light."}, "notes": ["A carrier's mass is the harmonic mean over directions.", "The distance to the next band is the least at one k-point, among the states within 0.1 eV of the edge.", "Spin–orbit coupling on its heavy atoms can change the masses markedly.", "Values are capped at 50 mₑ. A heavier mass is only rough, and the interpolation's noise can make it far too light.", "Coordinates of k are in the reciprocal axes of the conventional cell.", "The remaining notes are on the crystal's structure and ground state.", "The gap in r²SCAN is typically 20 to 30% too narrow, by our tests.", "With spin–orbit coupling a gap in r²SCAN is usually too narrow, so it needn't be nearer the real one than the gap without."], "values": {"electron_mass_mₑ": 1.1, "electron_masses_by_direction_mₑ": {"along b": 0.38, "at 10° from a": 17, "at 10° from the normal to the ab plane": "over 50"}, "electron_density_of_states_mass_mₑ": 4.6, "effective_density_of_conduction_states_at_300_K_per_cm3": 2.5e+20, "conduction_bottom_at": "zone-boundary point k = (1, 0, −0.5)", "distance_to_the_next_conduction_band_eV": 0.39, "hole_mass_mₑ": 2.7, "hole_masses_by_direction_mₑ": {"along b": 1.4, "at 5° from a": 3.1, "at 5° from the normal to the ab plane": 13}, "hole_density_of_states_mass_mₑ": 4.8, "effective_density_of_valence_states_at_300_K_per_cm3": 2.6e+20, "valence_top_at": "near k = (0.03, 0.39, 0.49)", "distance_to_the_next_valence_band_eV": 0.69}, "structure": {"cell": {"a": 8.324, "b": 5.35, "c": 8.983, "beta": 96.42}, "sites": [["Cs", "2a", 0, 0, 0], ["P", "4i", 0.3764, 0, 0.6886], ["I", "2c", 0, 0, 0.5], ["O", "4i", 0.2482, 0, 0.5469], ["O", "4i", 0.3151, 0, 0.8367], ["O", "8j", 0.0139, 0.2649, 0.33]], "relaxed_in": "r²SCAN", "starting_structure": "a calculated one from the Alexandria database"}, "ground_state": {"method": "r²SCAN", "program": "dft", "energy_above_hull_meV_per_atom": 29, "magnetic_order": "none"}, "notes_on_the_results": {"notes": ["Electrons, whose edge lies at the zone-boundary point k = (1, 0, −0.5): 0.38 mₑ along b, 16.6 at 10° from a and 89 at 10° from the normal to the ab plane, with a harmonic mean of 1.11. Their density-of-states mass, with all bands and valleys, is 4.64 mₑ. At the edge's own wavevector, the next band lies 0.91 eV higher. Among the states within 0.1 eV of the edge, that vertical distance falls to about 0.39 eV."]}, "run_times": {"this_property": ["r²SCAN single point with band energies, 2 runs (12 atoms, 50 k-points): 6 s (bands at 1 k-point) and 22 s (bands at 82 k-points) on 4 vCPUs (Intel Xeon).", "r²SCAN single point with band energies, 4 runs (12 atoms, 50 k-points): from 6 s (bands at 256 k-points) to 9 s (bands at 320 k-points) on 16 vCPUs (AMD EPYC), summing to 30 s.", "BoltzTraP2, band interpolation and Boltzmann transport (12 atoms, 3 bands, 586 irreducible k-points): 7 s on 4 vCPUs (Intel Xeon).", "Together these used 10 vCPU-minutes."]}}